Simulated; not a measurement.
{"formula": "Cs2CrSe2S", "space_group": "C2/c", "property": "electric field gradients and quadrupole couplings", "method": {"name": "r²SCAN+rVV10", "program": "dft", "known_error": "In our tests on 74 crystals, none a known magnet or with a U, 83 quadrupole couplings lay typically 10% from the measured ones, but small ones can be far off, and in four salts with nearly degenerate d orbitals Fe's Mössbauer splittings were mostly 1.6 to 3 times too large."}, "notes": ["The gradients are for atoms at rest. Vzz is the tensor's principal value of largest size. A coupling is the size of eQVzz/h, for the isotope's tabulated quadrupole moment Q (Stone, IAEA, INDC(NDS)-0833, 2021).", "The gradients are those of the magnetic state, whose order, uneven filling of the orbitals or slight distortion can give a site a gradient or an asymmetry that the structure's symmetry forbids. Where it makes a site's atoms differ, the largest is given. An NQR line leaves out the hyperfine field of that order, which would split it.", "The remaining notes are on the crystal's structure and ground state.", "Without a U, the gap in r²SCAN+rVV10 of a compound with moments on an open d shell can be several times too narrow.", "r²SCAN+rVV10 can choose the wrong magnetic order, or give one to a crystal that really has none."], "structure": {"cell": {"a": 12.772, "b": 8.946, "c": 6.853, "beta": 95.83}, "sites": [["Cs", "8f", 0.1519, 0.149, 0.1966], ["Cr", "4e", 0, 0.577, 0.25], ["Se", "8f", 0.1239, 0.4643, 0.4876], ["S", "4e", 0, 0.8204, 0.25]], "relaxed_in": "r²SCAN+rVV10", "starting_structure": "a calculated one, made by putting other elements into a structure from the Materials Project or the Crystallography Open Database and relaxing it with the learned potential PET-OMat"}, "values": {"sites": {"Cs": {"Vzz_1e21_V_per_m2": 8.08, "asymmetry": 0.22, "isotope": "133Cs", "quadrupole_coupling_size_MHz": 0.67, "highest_NQR_line_MHz": 0.143}, "Cr": {"Vzz_1e21_V_per_m2": -5.8, "asymmetry": 0.1, "isotope": "53Cr", "quadrupole_coupling_size_MHz": 21.0, "highest_NQR_line_MHz": 10.5}, "Se": {"Vzz_1e21_V_per_m2": 8.5, "asymmetry": 0.48}, "S": {"Vzz_1e21_V_per_m2": -7.05, "asymmetry": 0.22, "Vzz_axis": "at 90° to its shortest bond (to Cr)", "isotope": "33S", "quadrupole_coupling_size_MHz": 11.8, "highest_NQR_line_MHz": 5.97}}}, "ground_state": {"method": "r²SCAN+rVV10", "program": "dft", "energy_above_hull_meV_per_atom": 74, "magnetic_order": "ferromagnetic"}, "notes_on_the_results": {"notes": ["By Löwdin's projections, S's p orbital along the axis of Vzz holds 1.70 electrons, and the two across it 1.47 each on average. These counts move charge from anions to cations, so they compare only between sites with like neighbours, and to about 0.03 electron. In our tests such counts followed large changes of a gradient, but not always those of about 10%."]}, "run_times": {"this_property": ["r²SCAN+rVV10 single point with electric field gradients (12 atoms, 120 k-points, spin-polarised): 20 s on 16 vCPUs (AMD EPYC).", "r²SCAN+rVV10 single point (12 atoms, 120 k-points, spin-polarised): 22 s on 16 vCPUs (AMD EPYC).", "Together these used 11 vCPU-minutes."]}}